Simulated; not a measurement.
{"material": "amorphous SiO₂/largely crystalline HfO₂ with an oxide layer of 75% Ca and 25% Ra", "family": "dipole layers between amorphous silica and largely crystalline hafnia", "design": {"dopant": "Ca", "codopant": "Ra", "share": 25}, "added_cations_1e14_per_cm2": {"Ca": 5.44, "Ra": 1.81}, "method": "Learned potentials made this structure. NEP89 quenched the two films, and PET-MAD relaxed them, and then, with every mass set to 25 u, melted the middle of the stack at 5000 K, held it at 3200 K for 4.5 ps, cooled it to 1400 K in 9 ps and then to 100 K, and relaxed it. r²SCAN at 500 eV (PAW, Γ point, dipole correction) then relaxed it for up to 12 steps, towards 0.12 eV/Å. Atoms tagged 0 stayed where the potentials put them, and those tagged 2 moved as one body. The undoped stacks' and crystalline oxides' values were calculated beforehand in the DFT code, with the same PAW files. A threshold shift is the vacuum step of a blank, which is the same stack with a layer of HfO₂, less this stack's.", "check_against_measurements": "This method missed its check: for six elements, differences between mean shifts were 0.32 V off, where 0.25 was allowed and predicting no change gives 0.44. That supports a large change's direction, and not its size. The other quantities are unchecked. No measured shift was compared for Ca. No measured shift was compared for Ra.", "limits": "There is no silicon channel, gate metal or fixed charge, and the layer was put at the interface by hand. The potentials have no explicit long-range electrostatics. PET-MAD's energies favour large dipoles more than r²SCAN's do, so it probably exaggerates differences between layers. The slab's free faces can set its gap. The melt's height is fixed by an assumed volume for each oxide, which the added thickness mostly repeats.", "note": "This is one small glass. Its step scatters from glass to glass by 0.6 to 1.2 V, depending on the layer, so only the mean of many is a prediction. A state's shares are as the DFT code divides it among the atoms, and another division would give other shares.", "zero_of_the_shifts": "The blank only adds HfO₂ to HfO₂, which should shift nothing, yet its vacuum step lies 0.26 ± 0.05 V from that of the stack with no layer, for an unknown cause. So the zero of these shifts is unsure by about that much, and those from the blank were mostly more negative than the measured ones.", "threshold_shift_of_all_cells_V": {"mean": -1.107, "standard_error": 0.083, "cells": 127, "mean_from_the_stack_with_no_layer": -0.846}, "r2SCAN": {"vacuum_step_hafnia_less_silica_eV": -1.661, "slab_gap_eV": 3.513, "highest_filled_state_shares": {"O": 0.94, "Si": 0.04, "Hf": 0.0, "Ca": 0.01, "Ra": 0.0}, "lowest_empty_state_shares": {"O": 0.39, "Si": 0.0, "Hf": 0.6, "Ca": 0.0, "Ra": 0.0}, "threshold_shift_V": -0.725, "largest_force_left_eV_per_angstrom": 0.137, "dopants": {"Ca": {"effective_coordination_number": 4.74, "oxygen_bond_angstrom": 2.33, "share_of_its_oxygens_on_Si": 0.85, "share_of_its_oxygens_on_Hf": 0.23}, "Ra": {"effective_coordination_number": 7.4, "oxygen_bond_angstrom": 2.927, "share_of_its_oxygens_on_Si": 0.67, "share_of_its_oxygens_on_Hf": 0.53}}, "Si_O_Si_bridges": 41, "oxygens_on_one_Si": 15, "O_O_bonds": 0}, "structure_from_the_learned_potentials": {"cell_angstrom": [10.5, 10.5, 29.0], "elements": "O Si Si Si O O O Si O O O Si Si O Si O Si Si Si O Si O O Si O O O Si Si O O O O O Si O O Si O O Si O O O O Si O O Si O O O O Si O Si O O O Si Si O O Si O O O O O O O O Hf O O Hf O O O O Hf O O Hf Hf O Hf O O O Hf O Hf O O O O O Hf O Hf O O O Hf O O Hf O O Hf Hf O O Hf O O O O Hf Hf O O O O Hf O Hf O O Hf O O O Hf O O O Hf O Hf O O Hf Ca Ca O O O O O Ra O Ca Ca Ca Ra O O Ca", "tags": "1110001111100100011011100101100111000101100000110010101100000111001000012121221112122112221111122121211122121111212222112211112222121122222211211111111111111111", "positions_angstrom": [[1.197, 5.108, 16.34], [4.934, 2.514, 10.8], [6.624, 7.057, 9.202], [1.159, 3.825, 5.99], [6.919, 7.622, 6.005], [6.469, 1.469, 6.227], [9.841, 4.386, 10.015], [8.704, 5.427, 10.865], [1.569, 0.192, 12.854], [7.259, 0.837, 13.322], [5.518, 10.065, 10.09], [8.874, 3.632, 6.315], [10.361, 4.846, 8.49], [3.391, 3.708, 15.628], [3.841, 4.795, 5.793], [1.033, 4.197, 7.576], [7.846, 0.888, 6.904], [6.793, 0.431, 9.81], [3.793, 10.177, 10.287], [4.77, 3.497, 5.394], [6.494, 4.264, 12.856], [5.324, 3.145, 12.254], [1.031, 2.33, 16.303], [8.081, 8.376, 6.889], [1.217, 0.791, 8.226], [7.802, 4.29, 11.759], [1.856, 8.238, 7.407], [7.918, 10.169, 12.506], [0.835, 10.297, 9.454], [8.982, 2.022, 6.608], [10.392, 9.069, 8.859], [3.852, 1.316, 10.776], [7.927, 10.497, 10.907], [5.776, 7.431, 10.45], [2.26, 1.358, 7.124], [3.602, 4.779, 7.392], [3.718, 9.927, 8.617], [2.857, 9.722, 13.205], [2.317, 4.683, 5.201], [5.717, 7.863, 14.852], [1.98, 3.664, 16.362], [7.567, 8.204, 8.448], [1.594, 2.268, 5.975], [10.159, 4.002, 5.363], [4.715, 6.122, 5.472], [6.066, 3.047, 6.277], [3.827, 9.445, 11.871], [6.399, 1.999, 10.216], [0.318, 7.854, 7.882], [0.245, 6.421, 8.656], [0.025, 0.685, 10.601], [8.157, 9.908, 6.348], [9.992, 1.988, 12.736], [4.162, 3.597, 8.335], [9.49, 6.421, 11.79], [7.226, 8.248, 14.498], [7.372, 3.883, 5.753], [3.384, 2.216, 7.936], [7.768, 0.681, 8.49], [3.17, 9.232, 7.24], [5.41, 7.195, 6.482], [4.28, 3.745, 9.934], [7.745, 5.927, 9.675], [0.151, 0.621, 12.269], [5.585, 6.609, 7.996], [2.811, 0.039, 6.347], [2.091, 9.799, 10.304], [9.612, 7.793, 6.762], [8.996, 4.578, 7.638], [4.389, 8.449, 6.55], [5.712, 3.369, 7.849], [3.774, 0.062, 14.252], [4.302, 0.011, 23.37], [4.532, 7.405, 17.84], [5.775, 0.012, 21.986], [3.246, 0.007, 19.63], [3.01, 8.769, 23.743], [8.295, 7.01, 21.791], [1.733, 0.028, 18.218], [7.155, 8.682, 20.187], [0.743, 1.878, 18.361], [8.298, 3.511, 21.792], [0.398, 8.395, 16.251], [4.303, 3.512, 23.373], [6.887, 5.264, 22.277], [7.397, 7.531, 17.867], [0.575, 5.326, 18.475], [5.77, 7.013, 21.983], [0.204, 1.761, 23.794], [0.203, 8.763, 23.796], [6.021, 1.631, 18.219], [9.675, 1.584, 19.586], [8.412, 3.542, 19.619], [7.182, 1.739, 20.124], [1.893, 7.059, 18.2], [3.049, 0.013, 21.785], [5.45, 8.76, 23.798], [8.496, 7.277, 14.874], [9.554, 3.511, 23.374], [9.996, 3.588, 18.168], [1.636, 5.266, 22.271], [7.084, 10.406, 18.22], [9.576, 9.908, 12.768], [1.926, 1.822, 20.08], [1.64, 1.764, 22.27], [0.519, 7.015, 21.98], [4.433, 8.739, 20.086], [6.89, 1.762, 22.278], [4.4, 1.955, 19.407], [9.819, 6.956, 18.059], [5.814, 8.752, 18.636], [8.444, 6.921, 19.704], [5.774, 3.513, 21.986], [7.211, 5.285, 20.083], [1.639, 8.764, 22.269], [0.524, 0.014, 21.98], [0.201, 5.263, 23.796], [5.448, 5.263, 23.799], [4.575, 10.298, 18.041], [3.348, 3.629, 19.78], [9.552, 7.012, 23.373], [8.301, 0.006, 21.793], [5.755, 1.635, 16.265], [7.159, 3.318, 18.026], [9.686, 5.285, 19.948], [8.533, 10.42, 19.672], [3.047, 3.514, 21.789], [9.557, 0.01, 23.372], [8.261, 5.264, 23.747], [8.264, 1.764, 23.748], [8.946, 8.356, 16.644], [3.007, 5.268, 23.742], [4.395, 5.217, 19.398], [2.158, 3.573, 18.096], [6.888, 8.762, 22.276], [3.043, 7.022, 21.787], [0.522, 3.514, 21.981], [3.011, 1.765, 23.742], [4.3, 7.014, 23.371], [5.451, 1.762, 23.799], [0.666, 8.755, 18.512], [1.959, 8.813, 20.109], [8.261, 8.762, 23.749], [3.383, 6.982, 19.598], [4.677, 2.263, 14.379], [5.226, 9.999, 15.763], [9.722, 8.709, 19.964], [7.308, 8.69, 12.911], [5.775, 5.635, 13.081], [1.892, 5.261, 20.106], [9.574, 9.977, 17.806], [5.9, 5.35, 16.549], [2.288, 8.28, 13.757], [2.208, 7.208, 15.88], [8.809, 2.389, 10.84], [5.079, 7.554, 12.396], [8.659, 1.974, 15.2], [7.615, 9.505, 15.516], [6.862, 3.607, 14.288], [10.326, 7.746, 13.232]]}, "structure_after_r2SCAN": {"cell_angstrom": [10.5, 10.5, 29.0], "elements": "O Si Si Si O O O Si O O O Si Si O Si O Si Si Si O Si O O Si O O O Si Si O O O O O Si O O Si O O Si O O O O Si O O Si O O O O Si O Si O O O Si Si O O Si O O O O O O O O Hf O O Hf O O O O Hf O O Hf Hf O Hf O O O Hf O Hf O O O O O Hf O Hf O O O Hf O O Hf O O Hf Hf O O Hf O O O O Hf Hf O O O O Hf O Hf O O Hf O O O Hf O O O Hf O Hf O O Hf Ca Ca O O O O O Ra O Ca Ca Ca Ra O O Ca", "tags": "1110001111100100011011100101100111000101100000110010101100000111001000012121221112122112221111122121211122121111212222112211112222121122222211211111111111111111", "positions_angstrom": [[1.554, 4.769, 16.11], [4.968, 2.534, 10.765], [6.632, 7.055, 9.201], [1.159, 3.825, 5.99], [6.919, 7.622, 6.005], [6.469, 1.469, 6.227], [9.891, 4.371, 10.003], [8.773, 5.444, 10.842], [1.458, -0.243, 12.846], [6.986, 0.482, 13.462], [5.547, 10.068, 10.004], [8.874, 3.632, 6.315], [10.361, 4.846, 8.49], [3.77, 3.528, 15.302], [3.841, 4.795, 5.793], [1.033, 4.197, 7.576], [7.846, 0.888, 6.904], [6.815, 0.45, 9.816], [3.84, 10.187, 10.258], [4.77, 3.497, 5.394], [6.644, 4.222, 12.796], [5.406, 3.2, 12.182], [1.495, 2.006, 16.048], [8.081, 8.376, 6.889], [1.217, 0.791, 8.226], [7.906, 4.268, 11.686], [1.856, 8.238, 7.407], [7.802, 9.979, 12.542], [0.856, 10.277, 9.446], [8.982, 2.022, 6.608], [10.392, 9.069, 8.859], [3.897, 1.326, 10.774], [7.875, 10.527, 10.993], [5.757, 7.403, 10.437], [2.26, 1.358, 7.124], [3.602, 4.779, 7.392], [3.718, 9.927, 8.617], [2.963, 9.589, 13.121], [2.317, 4.683, 5.201], [5.684, 7.734, 14.754], [2.403, 3.363, 16.086], [7.567, 8.204, 8.448], [1.594, 2.268, 5.975], [10.159, 4.002, 5.363], [4.715, 6.122, 5.472], [6.066, 3.047, 6.277], [3.923, 9.438, 11.782], [6.427, 2.02, 10.188], [0.318, 7.854, 7.882], [0.245, 6.421, 8.656], [0.009, 0.582, 10.621], [8.157, 9.908, 6.348], [10.084, 1.869, 12.754], [4.162, 3.597, 8.335], [9.602, 6.422, 11.738], [7.24, 7.866, 14.38], [7.372, 3.883, 5.753], [3.384, 2.216, 7.936], [7.768, 0.681, 8.49], [3.17, 9.232, 7.24], [5.41, 7.195, 6.482], [4.27, 3.76, 9.927], [7.785, 5.954, 9.676], [0.115, 0.45, 12.283], [5.585, 6.609, 7.996], [2.811, 0.039, 6.347], [2.121, 9.81, 10.29], [9.612, 7.793, 6.762], [8.996, 4.578, 7.638], [4.389, 8.449, 6.55], [5.712, 3.369, 7.849], [3.775, -0.016, 14.179], [4.8, -0.308, 23.114], [4.972, 7.066, 17.658], [6.272, -0.307, 21.729], [3.702, -0.32, 19.368], [3.507, 8.449, 23.486], [8.792, 6.691, 21.534], [2.151, -0.337, 17.97], [7.607, 8.373, 19.922], [1.252, 1.555, 18.075], [8.795, 3.192, 21.535], [0.473, 7.733, 15.361], [4.8, 3.192, 23.116], [7.384, 4.945, 22.02], [7.801, 7.116, 17.695], [1.047, 5.018, 18.207], [6.267, 6.693, 21.726], [0.701, 1.442, 23.537], [0.7, 8.443, 23.539], [6.461, 1.338, 18.033], [10.154, 1.172, 19.217], [8.902, 3.218, 19.358], [7.687, 1.423, 19.894], [2.328, 6.79, 17.885], [3.546, -0.307, 21.528], [5.948, 8.441, 23.542], [8.3, 6.71, 14.803], [10.052, 3.192, 23.117], [10.5, 3.26, 17.966], [2.133, 4.946, 22.014], [7.524, 10.131, 17.971], [9.467, 9.843, 12.815], [2.384, 1.514, 19.814], [2.137, 1.444, 22.013], [1.016, 6.695, 21.724], [4.902, 8.441, 19.832], [7.387, 1.442, 22.022], [4.862, 1.626, 19.241], [10.301, 6.676, 17.797], [6.259, 8.428, 18.35], [8.874, 6.587, 19.444], [6.272, 3.193, 21.729], [7.696, 4.939, 19.856], [2.136, 8.445, 22.012], [1.021, -0.306, 21.723], [0.698, 4.944, 23.539], [5.945, 4.944, 23.542], [5.008, 9.997, 17.792], [3.804, 3.321, 19.521], [10.05, 6.693, 23.116], [8.798, -0.314, 21.536], [6.058, 1.482, 16.134], [7.692, 2.966, 17.779], [10.155, 4.994, 19.666], [8.972, 10.076, 19.395], [3.544, 3.195, 21.532], [10.055, -0.31, 23.115], [8.758, 4.945, 23.49], [8.761, 1.445, 23.491], [9.26, 7.858, 16.295], [3.504, 4.948, 23.485], [4.864, 4.892, 19.191], [2.667, 3.265, 17.803], [7.385, 8.443, 22.019], [3.54, 6.702, 21.53], [1.019, 3.195, 21.724], [3.508, 1.445, 23.485], [4.797, 6.694, 23.114], [5.948, 1.442, 23.542], [1.056, 8.407, 18.352], [2.42, 8.478, 19.872], [8.758, 8.442, 23.492], [3.849, 6.674, 19.314], [5.052, 2.012, 14.156], [5.474, 9.89, 15.468], [10.183, 8.389, 19.798], [7.335, 8.426, 12.817], [5.989, 5.605, 13.124], [2.358, 4.954, 19.832], [9.987, 9.451, 17.483], [6.251, 5.053, 16.234], [2.673, 8.026, 13.523], [2.498, 6.823, 15.485], [8.932, 2.369, 10.84], [4.985, 7.399, 12.372], [8.813, 1.713, 15.186], [7.845, 9.08, 15.37], [7.076, 3.408, 14.111], [10.685, 7.774, 13.06]]}, "run_times": ["melt and quench of 2 cells with the learned potential PET-MAD, 64 runs (160 atoms): 3,443 to 6,582 s each on 4 vCPUs (AMD EPYC, Intel Xeon).", "r²SCAN relaxation, 127 runs (160 atoms): 231 to 2,718 s each on 16 vCPUs (AMD EPYC, Intel Xeon).", "HSE06 single point, 4 runs (160 atoms): 812 to 946 s each on 16 vCPUs (Intel Xeon)."]}